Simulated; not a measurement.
{"formula": "Cs3Re3S4I4", "space_group": "Fm-3m", "property": "infrared spectrum", "method": {"name": "r²SCAN+rVV10, from the harmonic vibrations at Γ and the Born charges, with the response to a field in r²SCAN", "program": "dft", "known_error": "In our tests of r²SCAN on 200 measured infrared and Raman lines of 41 crystals, half of the frequencies were within 1.6% and nine in ten within 7%, soft ones worst, but no intensity was compared with a measurement."}, "notes": ["Only a few kinds of bond are examined in naming a mode's motion, so it may also stretch others.", "The lines are at their harmonic, transverse frequencies. Stability away from Γ wasn't calculated. Intensities are areas, averaged over directions and for a mole of the formula as it's written. A relative one has the largest as 100, and is null where symmetry forbids the line. Only the main shares of the kinetic energy are given.", "The values leave out spin–orbit coupling.", "The remaining notes are on the crystal's structure and ground state.", "The gap in r²SCAN+rVV10 is typically 20 to 30% too narrow, by our tests.", "With spin–orbit coupling a gap in r²SCAN+rVV10 is usually too narrow, so it needn't be nearer the real one than the gap without."], "caution": "Some of these results are doubtful; see the notes after them.", "structure": {"cell": {"a": 15.795}, "sites": [["Cs", "24d", 0, 0.25, 0.25], ["Re", "24e", 0.1159, 0, 0], ["S", "32f", 0.1076, 0.1076, 0.1076], ["I", "8c", 0.25, 0.25, 0.25], ["I", "24e", 0.2928, 0, 0]], "relaxed_in": "r²SCAN+rVV10", "starting_structure": "a measured one from the Crystallography Open Database"}, "values": {"infrared_active_lines": 9, "strongest_line_cm-1": 402, "its_intensity_km_per_mol": 128, "total_intensity_km_per_mol": 429, "highest_polar_longitudinal_frequency_cm-1": 403, "lines": [{"frequency_cm-1": 33, "symmetry": "T2u", "relative_intensity": null, "raman_active": false, "kinetic_energy": "Cs 78%, I 22%"}, {"frequency_cm-1": 36, "symmetry": "T1g", "relative_intensity": null, "raman_active": false, "kinetic_energy": "I 72%, Re 18%"}, {"frequency_cm-1": 37, "symmetry": "T1u", "relative_intensity": 0, "raman_active": false, "kinetic_energy": "Cs 50%, I 43%"}, {"frequency_cm-1": 45, "symmetry": "T1u", "relative_intensity": 11, "raman_active": false, "kinetic_energy": "Cs 78%"}, {"frequency_cm-1": 45, "symmetry": "Eu", "relative_intensity": null, "raman_active": false, "kinetic_energy": "Cs 100%"}, {"frequency_cm-1": 54, "symmetry": "T2g", "relative_intensity": null, "raman_active": true, "kinetic_energy": "I 100%"}, {"frequency_cm-1": 56, "symmetry": "T2u", "relative_intensity": null, "raman_active": false, "kinetic_energy": "Cs 52%, I 48%"}, {"frequency_cm-1": 60, "symmetry": "T2g", "relative_intensity": null, "raman_active": true, "kinetic_energy": "I 100%"}, {"frequency_cm-1": 60, "symmetry": "T1u", "relative_intensity": 63, "raman_active": false, "kinetic_energy": "I 54%, Cs 45%"}, {"frequency_cm-1": 61, "symmetry": "A2u", "relative_intensity": null, "raman_active": false, "kinetic_energy": "Cs 100%"}, {"frequency_cm-1": 62, "symmetry": "T2u", "relative_intensity": null, "raman_active": false, "kinetic_energy": "Cs 69%, I 29%"}, {"frequency_cm-1": 63, "symmetry": "T1u", "relative_intensity": 2, "raman_active": false, "kinetic_energy": "I 67%, Cs 21%"}, {"frequency_cm-1": 68, "symmetry": "T1u", "relative_intensity": 89, "raman_active": false, "kinetic_energy": "Cs 81%, I 18%"}, {"frequency_cm-1": 92, "symmetry": "T1g", "relative_intensity": null, "raman_active": false, "kinetic_energy": "Re 47%, I 28%, S 25%", "motion": "turns Re₆S₈ groups"}, {"frequency_cm-1": 105, "symmetry": "Eg", "relative_intensity": null, "raman_active": true, "kinetic_energy": "I 92%"}, {"frequency_cm-1": 120, "symmetry": "A1g", "relative_intensity": null, "raman_active": true, "kinetic_energy": "I 98%"}, {"frequency_cm-1": 129, "symmetry": "T1u", "relative_intensity": 21, "raman_active": false, "kinetic_energy": "I 79%, Re 16%", "motion": "stretches Re–I"}, {"frequency_cm-1": 187, "symmetry": "T2u", "relative_intensity": null, "raman_active": false, "kinetic_energy": "Re 63%, S 35%", "motion": "bends Re₆S₈ groups"}, {"frequency_cm-1": 202, "symmetry": "Eg", "relative_intensity": null, "raman_active": true, "kinetic_energy": "Re 92%", "motion": "bends Re₆S₈ groups"}, {"frequency_cm-1": 218, "symmetry": "T2g", "relative_intensity": null, "raman_active": true, "kinetic_energy": "Re 68%, S 32%", "motion": "bends Re₆S₈ groups"}, {"frequency_cm-1": 243, "symmetry": "T1u", "relative_intensity": 41, "raman_active": false, "kinetic_energy": "Re 70%, S 29%", "motion": "bends Re₆S₈ groups"}, {"frequency_cm-1": 260, "symmetry": "Eu", "relative_intensity": null, "raman_active": false, "kinetic_energy": "S 100%", "motion": "stretches Re–S antisymmetrically"}, {"frequency_cm-1": 277, "symmetry": "A1g", "relative_intensity": null, "raman_active": true, "kinetic_energy": "Re 98%", "motion": "bends Re₆S₈ groups"}, {"frequency_cm-1": 279, "symmetry": "T1g", "relative_intensity": null, "raman_active": false, "kinetic_energy": "S 65%, Re 35%", "motion": "stretches Re–S antisymmetrically"}, {"frequency_cm-1": 284, "symmetry": "T2g", "relative_intensity": null, "raman_active": true, "kinetic_energy": "S 82%, Re 18%", "motion": "stretches Re–S antisymmetrically"}, {"frequency_cm-1": 286, "symmetry": "T2u", "relative_intensity": null, "raman_active": false, "kinetic_energy": "S 64%, Re 36%", "motion": "stretches Re–S antisymmetrically"}, {"frequency_cm-1": 293, "symmetry": "Eg", "relative_intensity": null, "raman_active": true, "kinetic_energy": "S 100%", "motion": "stretches Re–S"}, {"frequency_cm-1": 310, "symmetry": "T1u", "relative_intensity": 9, "raman_active": false, "kinetic_energy": "S 64%, Re 36%", "motion": "stretches Re–S"}, {"frequency_cm-1": 392, "symmetry": "A2u", "relative_intensity": null, "raman_active": false, "kinetic_energy": "S 100%", "motion": "stretches Re–S"}, {"frequency_cm-1": 393, "symmetry": "T2g", "relative_intensity": null, "raman_active": true, "kinetic_energy": "S 86%", "motion": "stretches Re–S"}, {"frequency_cm-1": 402, "symmetry": "T1u", "relative_intensity": 100, "raman_active": false, "kinetic_energy": "S 89%", "motion": "stretches Re–S"}, {"frequency_cm-1": 422, "symmetry": "A1g", "relative_intensity": null, "raman_active": true, "kinetic_energy": "S 100%", "motion": "stretches Re–S symmetrically"}]}, "ground_state": {"method": "r²SCAN+rVV10", "program": "dft", "energy_above_hull_meV_per_atom": 0, "magnetic_order": "none"}, "notes_on_the_results": {"notes": ["By symmetry, the optical modes are 3A1g + 3Eg + 5T2g, seen in Raman spectra alone; 9T1u, seen in infrared spectra alone; and 2A2u + 2Eu + 3T1g + 5T2u, seen in neither.", "The second strongest line, at 68 cm⁻¹, is 89% as strong as the strongest, so a small error could make them change places.", "The Born charges, as means over directions and each element's atoms, are 1.35 for Cs, 0.67 for Re, −0.59 for S and −0.92 for I. A line's dipole needn't follow from the mean Born charges, since their principal values run from 0.78 to 2.15 for Cs, from −1.01 to −0.39 for S and from −1.46 to −0.39 for I. A flat surface's strongest phonon polariton, at which the permittivity is −1, lies at 75 cm⁻¹, and comes from lines of lower frequency than the one at 402 cm⁻¹.", "The remaining notes are on the crystal's structure and ground state.", "The ground state's band edges weren't searched for again with spin–orbit coupling, so its gap with that may be too wide."]}, "run_times": {"this_property": ["r²SCAN+rVV10 finite-difference Γ-point phonons with their ground state (28 atoms, 16 k-points): 79 s on 16 vCPUs (AMD EPYC).", "r²SCAN DFPT permittivity and Born charges with their ground state (28 atoms, 16 k-points, further k-points of its own for the field's response): 27 s on 16 vCPUs (AMD EPYC).", "Together these used 28 vCPU-minutes."]}}